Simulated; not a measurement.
{"formula": "AgGa2Al", "space_group": "R3m", "property": "plasma frequency and Fermi velocity", "method": {"name": "r²SCAN", "program": "The DFT code and BoltzTraP2 26.3.1", "known_error": "In our tests on 28 metals, its plasma frequencies missed the measured ones by 13% in the median and were mostly too high, most of all in the magnets Fe and FeSn, at 1.7 and 2.6 times the measured."}, "notes": ["BoltzTraP2 interpolated the bands from 338 irreducible k-points. The sums over the Fermi surface are at 300 K, without spin–orbit coupling. The plasma frequency is Drude's, unscreened. All electrons are taken to have one mean free path λ, which isn't calculated. Correlations that make electrons heavier are left out."], "values": {"plasma_frequency_eV": 8.76, "rms_fermi_velocity_1e5_m_per_s": 12.0, "resistivity_times_mean_free_path_1e-16_ohm_m2": 8.22, "lowest_plasma_frequency_eV": 7.98, "highest_plasma_frequency_eV": 9.12, "resistivity_times_mean_free_path_along_best_axis_1e-16_ohm_m2": 7.91, "resistivity_times_mean_free_path_along_worst_axis_1e-16_ohm_m2": 8.91}, "structure": {"cell": {"a": 3.009, "c": 25.9}, "sites": [["Ag", "3a", 0, 0, 0], ["Ga", "3a", 0, 0, 0.2481], ["Ga", "3a", 0, 0, 0.4177], ["Al", "3a", 0, 0, 0.8331]], "relaxed_in": "r²SCAN", "starting_structure": "a calculated one from the Alexandria database"}, "ground_state": {"method": "r²SCAN", "program": "dft", "energy_above_hull_meV_per_atom": 92, "magnetic_order": "none"}, "notes_on_the_results": {"notes": ["The plasma frequency is 9.12 eV in the ab plane and 7.98 along c, with a root mean square of 8.76. On their own k-mesh, these sums have 0.35 states per eV and atom at the Fermi level.", "The resistivity times λ is 7.91 × 10⁻¹⁶ Ω m² in the ab plane and 8.91 along c, with a harmonic mean of 8.22."]}, "run_times": {"this_property": ["r²SCAN single point with band energies, 3 runs (4 atoms, 784 k-points): from 14 s (bands at 130 k-points) to 22 s (bands at 320 k-points) on 4 vCPUs (AMD EPYC), summing to 54 s.", "BoltzTraP2, band interpolation and Boltzmann transport, 2 runs (4 atoms, 4 bands): 9 s (130 irreducible k-points) and 10 s (338 irreducible k-points) on 4 vCPUs (AMD EPYC).", "Together these used 4.9 vCPU-minutes."]}}